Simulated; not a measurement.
{"formula": "MgZnSe2", "space_group": "Cm", "property": "second-order optical susceptibility", "method": {"name": "r²SCAN perturbation theory to third order, for the electrons at low frequency with the ions held, on the structure from r²SCAN+rVV10", "program": "The DFT code, with our own scripts for the figures over directions", "known_error": "In our tests on 17 crystals with gaps over 1.5 eV in r²SCAN, a main entry was typically 15% from the one measured with infrared light and at worst 3 times it, in NaNO₂, and small entries were far rougher."}, "notes": ["The response has local fields but no excitons, and keeps r²SCAN's own gap, which is about 2.6 eV on its k-mesh, though a mesh can miss the band edges.", "d is half of χ⁽²⁾, in Voigt's notation with x along a, y along b and z normal to both. Symmetry, and Kleinman's at low frequency, gives the entries that aren't listed, and all change sign in the inverted crystal.", "A powder's d is Kurtz and Perry's root mean square over orientations, which ignores phase matching. The largest d is a size, without its sign.", "Miller's ratio is the powder's d over the cube of the mean linear susceptibility.", "The remaining notes are on the crystal's structure and ground state.", "The gap in r²SCAN+rVV10 is typically 20 to 30% too narrow, by our tests."], "structure": {"cell": {"a": 13.558, "b": 4.078, "c": 7.106, "beta": 99.82}, "sites": [["Mg", "2a", 0, 0, 0], ["Mg", "2a", 0.2461, 0, 0.7402], ["Zn", "2a", 0.4944, 0, 0.492], ["Zn", "2a", 0.7483, 0, 0.2495], ["Se", "2a", 0.1913, 0, 0.0683], ["Se", "2a", 0.4371, 0, 0.8005], ["Se", "2a", 0.6781, 0, 0.5452], ["Se", "2a", 0.932, 0, 0.3161]], "relaxed_in": "r²SCAN+rVV10", "starting_structure": "a calculated one from the Alexandria database"}, "values": {"powder_d_pm_per_V": 8.26, "largest_d_with_pump_and_harmonic_polarised_alike_pm_per_V": 11.6, "light_polarised_for_that_d": "at θ = 58° from z and φ = 72° from x", "d_pm_per_V": {"d11": 10.5, "d32": -8.71, "d13": -5.95, "d12": -4.73, "d31": 3.98, "d33": 3.58}, "refractive_indices_for_light_polarised": {"at θ = 5° from z and φ = 0° from x": 2.262, "at θ = 85° from z and φ = 180° from x": 2.28, "along b": 2.295}, "miller_ratio_pm_per_V": 0.112}, "ground_state": {"method": "r²SCAN+rVV10", "program": "dft", "energy_above_hull_meV_per_atom": 26, "magnetic_order": "none"}, "run_times": {"this_property": ["r²SCAN DFPT Raman tensors and χ⁽²⁾ with their ground state (8 atoms, 144 k-points, 405-point k-mesh for the density and further k-points of its own for the field's response): 6.0 min on 16 vCPUs (AMD EPYC)."]}}